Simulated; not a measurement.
{"formula": "C15H18N2O2S", "space_group": "P-1", "property": "point defect", "of": {"defect": "H vacancy", "site": ["H", "2i", 0.3752, 0.4849, 0.2582]}, "method": {"name": "r²SCAN+rVV10 supercell at one k-point, searched from several starting structures in PBEsol, corrected for its size, and set against HSE06's band edges", "program": "VASP 6.6.1, with our DFT code for the band edges and the permittivity, and pydefect 0.10.1 for the correction"}, "notes": ["The remaining notes are on the crystal's structure and ground state.", "In a crystal of molecules, the gap in r²SCAN+rVV10 was typically 35 to 45% narrower than by G₀W₀ in our tests."], "caution": "Some of these results are doubtful; see the notes after them.", "structure": {"cell": {"a": 7.909, "b": 7.891, "c": 11.789, "alpha": 86.65, "beta": 80.67, "gamma": 66.58}, "sites": [["C", "2i", 0.0457, 0.2266, 0.0033], ["C", "2i", 0.0592, 0.3771, 0.8206], ["C", "2i", 0.1328, 0.5776, 0.1768], ["C", "2i", 0.1504, 0.2792, 0.912], ["C", "2i", 0.1424, 0.7343, 0.9929], ["C", "2i", 0.1719, 0.9429, 0.3199], ["C", "2i", 0.2175, 0.1887, 0.5674], ["C", "2i", 0.2242, 0.9666, 0.4317], ["C", "2i", 0.2282, 0.6365, 0.084], ["C", "2i", 0.2451, 0.4647, 0.2663], ["C", "2i", 0.2509, 0.7889, 0.8921], ["C", "2i", 0.3229, 0.0396, 0.6331], ["C", "2i", 0.3234, 0.8221, 0.4966], ["C", "2i", 0.3517, 0.2295, 0.9217], ["C", "2i", 0.3714, 0.861, 0.5982], ["H", "2i", 0.0208, -0.0074, 0.3245], ["H", "2i", 0.1147, 0.152, 0.0742], ["H", "2i", 0.0883, 0.2473, 0.4234], ["H", "2i", 0.1723, 0.4987, 0.354], ["H", "2i", 0.1607, 0.907, 0.8477], ["H", "2i", 0.2368, 0.7983, 0.2948], ["H", "2i", 0.2174, 0.0242, 0.2531], ["H", "2i", 0.2797, 0.3178, 0.2527], ["H", "2i", 0.3172, 0.6748, 0.8302], ["H", "2i", 0.3642, 0.0694, 0.71], ["H", "2i", 0.3662, 0.682, 0.4672], ["H", "2i", 0.3754, 0.603, 0.0832], ["H", "2i", 0.3752, 0.4849, 0.2582], ["H", "2i", 0.3602, 0.8228, 0.9184], ["H", "2i", 0.3804, 0.1602, 1.0034], ["H", "2i", 0.3829, 0.3522, 0.9188], ["H", "2i", 0.4485, 0.1394, 0.8523], ["H", "2i", 0.4498, 0.7474, 0.6496], ["O", "2i", 0.0696, 0.653, 0.6915], ["O", "2i", 0.3694, 0.4019, 0.7136], ["N", "2i", 0.1531, 0.3699, 0.5864], ["N", "2i", 0.1719, 0.1418, 0.4698], ["S", "2i", 0.1762, 0.4552, 0.6992]], "relaxed_in": "r²SCAN+rVV10", "starting_structure": "a measured one from the Crystallography Open Database"}, "values": {"host_band_gap_eV": 3.95, "stable_charges": [1, 0, -1], "transition_levels": [{"charges": "+1/0", "above_valence_band_eV": 0.93, "below_conduction_band_eV": 3.02}, {"charges": "0/-1", "above_valence_band_eV": 3.1, "below_conduction_band_eV": 0.85}], "formation_energy_with_fermi_level_at_valence_band_top_eV": {"+1": 0.43, "0": 1.36, "-1": 4.46}, "formation_energy_with_fermi_level_in_mid_gap_eV": 1.36, "growth_for_these_energies": {"chemical_potentials_from_elements_at_0_K_eV": {"H": -0.32}, "in_equilibrium_with": ["the phases into which the crystal would decompose, in its place", "elemental C", "solid CH₄ from the Materials Project", "solid (NH₄)₂S from OQMD", "solid (NH₄)₂S₅ from the Materials Project"]}, "unpaired_electrons": {"+1": 0, "0": 1, "-1": 0}}, "ground_state": {"method": "r²SCAN+rVV10", "program": "our DFT code", "energy_above_hull_meV_per_atom": 171, "magnetic_order": "none"}, "notes_on_the_results": {"notes": ["Charges from +3 to −1 were calculated, in a supercell of 152 atoms whose images lie 8.7 Å apart. There, at one mean-value k-point, away from Γ, VASP relaxed eleven defect structures with PBEsol, and then, with r²SCAN+rVV10, the best at each charge that the defect held. A relaxation stops, often at its first step in the second functional, once it is predicted to gain under 4 meV more in the first or 8 meV in the second, and that gain is counted. One that runs out of steps may have up to 50 meV left. The size correction (after Kumagai and Oba) uses a static permittivity of 3.2 to 3.7 by axis. Of the 18 sites that H has, only three were calculated.", "Aligned by the mean electrostatic potential, HSE06's valence-band top lies 0.37 eV below r²SCAN+rVV10's, and its conduction-band bottom 0.41 eV above r²SCAN+rVV10's, whose gap is 3.17 eV with the supercell's settings. Unless it is said below, a deep level stays put while those edges move, so its depth changes by that edge's shift.", "At a charge of +1, its nearest C (at first 1.09 Å away) moves about 0.6 Å outwards, and one C and one O have formed a bond of 1.47 Å. At a charge of 0, with one unpaired electron and 34% of the atoms' spin on one C, one H atom nearby moves 1.9 Å, into the empty site (so that the vacancy is then on that atom's site), and then has 1 C at 1.09 Å. At a charge of −1, one H atom nearby moves 2.0 Å, into the empty site (so that the vacancy is then on that atom's site), and then has 1 C at 1.09 Å.", "By these energies the crystal can't form from H₂, N₂ and O₂ at 1000 K and 1 bar (−0.71 eV for H, −1.03 eV for N and −1.10 eV for O), so, of the growths that its competing phases allow, the one that needs the least of those gases is taken, whether or not it is the best. These energies put the crystal 171 meV per atom above its competing phases of other formulas, so it is taken as level with them, which narrows the chemical potentials' range or fixes them.", "At a charge of +1 the defect can capture an electron from the conduction-band bottom, which frees 3.02 eV. Its luminescence isn't settled, since with the atoms held the charge of 0 didn't stay on the defect, so these numbers are only for information. The atoms then rearrange, by 8.8 amu^½ Å in mass-weighted distance, and give 2.22 eV to phonons, so the emission peaks at 0.80 eV. Of that relaxation, 0.08 eV is the correction for the cell's size, mostly for the ions' polarisation beyond it. The motion and its forces are only those within the cell. An atom moves by 1.5 Å or more, so that distance is too long if a like site lies nearer. By the forces that set off that motion, the phonons' mean energy is 33 meV, and so the Huang–Rhys factor is 68. That makes the band 0.63 eV wide at half its height in the cold, and 0.85 eV at 300 K. The two states' parabolas cross 0.07 eV up, which is the classical barrier to capture without light. Any error in HSE06's gap passes into these energies.", "It didn't settle on every site, so a lower one may have been missed.", "No growth is in equilibrium with so unstable a crystal. Its own atoms' chemical potentials are on average 0.17 eV higher than those that are used, and one element's may be many times that, which would shift the formation energies, but not the levels.", "At a charge of 0 and −1 the vacancy has moved from the site that is named to a neighbouring one, which may be of another kind. Only the nearest neighbours are listed, so longer bonds may be left out. HSE06 often makes so wide a gap too narrow, by a few tenths of an eV or, in the widest, by over 2 eV, so levels may lie further from one edge or both than is given, and one just inside the true gap may be missed. The edges' error also passes into the formation energies of charged states, and of those with a shallow or localised carrier."], "on_the_method": {"known_error": "This sort of defect wasn't checked systematically, but donors' levels deeper than 0.1 eV were 0.4 eV from measured ones on average, and anion vacancies' 0.6 eV; formation energies were 0.5 eV off for Schottky and Frenkel pairs, nearly all in halides, and a like calculation of neutral oxygen vacancies was 0.8 eV off."}}, "run_times": {"this_property": ["Our DFT code, r²SCAN single point, 2 runs (76 atoms): 17 s (18 k-points) and 33 s (75 k-points) on 16 vCPUs (Intel Xeon).", "Our DFT code, r²SCAN single point with band energies, 3 runs (76 atoms): from 13 s (18 k-points, bands at 45 k-points) to 30 s (18 k-points, bands at 96 k-points) on 16 vCPUs, summing to 67 s.", "Our DFT code, HSE06 single point with band energies (76 atoms, 12 k-points, bands at 1 k-point): 4.8 min on 32 vCPUs (Intel Xeon).", "Our DFT code, r²SCAN DFPT Γ-point phonons, permittivity and Born charges with their ground state (76 atoms, 18 k-points, further k-points of its own for the field's response): 4.6 min on 16 vCPUs (AMD EPYC).", "pydefect, finite-size charge corrections, 10 runs: 2 to 4 s each on 4 vCPUs (AMD EPYC), summing to 27 s.", "Its runs, timed or not, include those on the perfect crystal, and any on an element, but not those behind its hull of competing phases."]}}